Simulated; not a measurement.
{"formula": "Fr3Sb", "space_group": "Fm-3m", "property": "relaxed structure and formation energy", "method": {"name": "r²SCAN+rVV10", "program": "our DFT code", "known_error": "On compounds with a large volume per atom in our tests, it missed measured formation enthalpies by 0.06 eV per atom and volumes by 1.7% on average."}, "notes": ["A learned potential took the relaxation's first steps, and DFT finished it. No distortion of lower symmetry was looked for, except any that an order of spins or orbitals brings, so the crystal may be unstable against one.", "The values with spin–orbit coupling rest on a further run, with no atom moved. All the others leave it out. In our tests on six compounds, our DFT code and VASP differed by 0.01 eV per atom on average in the coupling's effect on the formation energy.", "The hull is built from a list of measured and predicted phases of these elements, in the same method. Most of those were relaxed by a learned potential and then loosely by DFT, which in a few left the potential's cell as it was.", "A label such as Fr1 counts that element's sites, in the structure's order.", "Nearly all the compounds of Fr from which the hull is built are copies of like elements' compounds, so a missing competing phase is likelier than usual.", "Francium has no stable isotope, so this crystal is radioactive.", "Without spin–orbit coupling, a narrow gap in r²SCAN+rVV10 of a compound of Sb, Te, Hg or Tl can be too wide as well as too narrow."], "caution": "Some of these results are doubtful; see the notes after them.", "structure": {"cell": {"a": 9.302}, "sites": [["Fr", "4a", 0, 0, 0], ["Fr", "8c", 0.25, 0.25, 0.25], ["Sb", "4b", 0.5, 0.5, 0.5]], "relaxed_in": "r²SCAN+rVV10", "before_relaxation": {"source": "a guess, made by putting other elements into another crystal's structure, with its cell estimated from like compounds, by learned potentials and a fit to DFT's volumes", "space_group": "Fm-3m", "cell": {"a": 9.426}, "sites": [["Fr", "4a", 0, 0, 0], ["Fr", "8c", 0.25, 0.25, 0.25], ["Sb", "4b", 0.5, 0.5, 0.5]]}}, "values": {"formation_energy_eV_per_atom": -0.488, "energy_above_hull_meV_per_atom": 0, "band_gap_eV": 0.6, "gap_is_direct": false, "least_direct_gap_eV": 1.04, "density_g_per_cm3": 6.53, "volume_Å3_per_atom": 50.31, "magnetic_order": "none", "formation_energy_with_spin_orbit_eV_per_atom": -0.5, "band_gap_with_spin_orbit_eV": 0.57, "least_direct_gap_with_spin_orbit_eV": 0.86, "dimensions_of_bonding": 3, "is_polar": false, "nearest_neighbours_Å": {"Fr–Fr": 4.03, "Fr–Sb": 4.03}, "neighbours": {"Fr1": "8 Fr at 4.03 Å and 6 Sb at 4.65 Å", "Fr2": "4 Sb at 4.03 Å and 10 Fr (4 at 4.03 and 6 at 4.65 Å)", "Sb": "14 Fr (8 at 4.03 and 6 at 4.65 Å)"}, "lowest_mixture_of_other_formulas": [{"formula": "Fr27Sb10", "space_group": "C2/m", "share_of_atoms": 0.925, "formation_energy_eV_per_atom": -0.485, "structure_is_by_analogy": true}, {"formula": "Fr", "share_of_atoms": 0.075}], "energy_above_that_mixture_meV_per_atom": -40}, "notes_on_the_results": {"notes": ["With a gap as narrow as this crystal's, r²SCAN+rVV10 can put the wrong valley lowest, as it does in Ge.", "The formation energy is relative to bcc Fr (a calculated form, as the solid has never been made) and rhombohedral Sb.", "Another structure of this formula, one built by analogy with a form of Cs₃As, in space group P6_3cm, is level with the crystal, and its volume is about 10% larger.", "The relaxed crystal is itself among the listed phases, one built by analogy with a form of Cs₃Sb.", "No moments survive from a start with parallel spins.", "The band gap is indirect, from X to Γ. The least direct gap lies at Γ."]}, "run_times": {"relaxation_and_ground_state": ["The learned potential PET-MAD, first guess at the structure, which DFT may not use (4 atoms): 11 s on 4 vCPUs (AMD EPYC).", "Our DFT code, r²SCAN+rVV10 single point, 2 runs (4 atoms, 4×4×4 k-mesh): 14 s and 23 s (spin-polarised) on 4 vCPUs (Intel Xeon).", "Our DFT code, r²SCAN+rVV10 relaxation, 2 runs (4 atoms): 24 s (6×6×6 k-mesh, 2 steps) and 89 s (5×5×5 k-mesh, 6 steps) on 4 vCPUs (Intel Xeon).", "Our DFT code, r²SCAN+rVV10 single point with band energies, 2 runs (4 atoms, 5×5×5 k-mesh): 11 s (bands at 5 k-points) and 16 s (bands at 29 k-points) on 4 vCPUs (Intel Xeon).", "Our DFT code, r²SCAN+rVV10+SOC single point with band energies (4 atoms, 4×4×4 k-mesh, bands at 7 k-points): 62 s on 4 vCPUs (Intel Xeon).", "Together these used 17 vCPU-minutes."]}}